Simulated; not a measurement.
{"formula": "Ca2Pd4GaAs3", "space_group": "P-4m2", "property": "relaxed structure and formation energy", "method": {"name": "r²SCAN", "program": "dft", "known_error": "On compounds other than oxides and halides in our tests, it missed measured formation enthalpies by 0.06 eV per atom and volumes by 1.6% on average. Its competing phases and elements may have used any of our builds. Put on one zero, their energies agreed within 0.13 meV per atom in nine of ten, but about one magnetic run in fifty ended in another state."}, "notes": ["A learned potential took the relaxation's first steps, and DFT finished it. No distortion of lower symmetry was looked for, except any that an order of spins or orbitals brings, so the crystal may be unstable against one.", "The hull is built from a list of measured and predicted phases of these elements, in the same method. Most of those were relaxed by a learned potential and then loosely by DFT, which in a few left the potential's cell as it was.", "In our tests the cohesive energies of 22 transition metals missed by 0.4 eV per atom on average, and a compound carries its elements' errors in proportion.", "The states at the Fermi level are averaged over about 0.1 eV.", "A label such as Pd1 counts that element's sites, in the structure's order.", "Our list of phases has no other structure of this formula, so none was compared."], "structure": {"cell": {"a": 4.219, "c": 10.568}, "sites": [["Ca", "2g", 0, 0.5, 0.2433], ["Pd", "1a", 0, 0, 0], ["Pd", "1b", 0.5, 0.5, 0], ["Pd", "2g", 0, 0.5, 0.6335], ["Ga", "1c", 0.5, 0.5, 0.5], ["As", "1d", 0, 0, 0.5], ["As", "2g", 0, 0.5, 0.8651]], "relaxed_in": "r²SCAN", "before_relaxation": {"source": "a calculated one from the Alexandria database", "space_group": "P-4m2", "cell": {"a": 4.268, "c": 10.609}, "sites": [["Ca", "2g", 0, 0.5, 0.2418], ["Pd", "1a", 0, 0, 0], ["Pd", "1b", 0.5, 0.5, 0], ["Pd", "2g", 0, 0.5, 0.6344], ["Ga", "1c", 0.5, 0.5, 0.5], ["As", "1d", 0, 0, 0.5], ["As", "2g", 0, 0.5, 0.8661]]}}, "values": {"formation_energy_eV_per_atom": -0.797, "energy_above_hull_meV_per_atom": 69, "cohesive_energy_eV_per_atom": 4.0, "band_gap_eV": 0.0, "states_at_fermi_level_per_eV_per_atom": 0.51, "unenhanced_sommerfeld_coefficient_mJ_per_K2_per_mol_of_atoms": 1.2, "density_g_per_cm3": 7.06, "volume_Å3_per_atom": 18.81, "magnetic_order": "none", "dimensions_of_bonding": 3, "is_polar": false, "nearest_neighbours_Å": {"Pd–As": 2.45, "Pd–Ga": 2.54, "Ca–As": 3.2}, "neighbours": {"Ca": "6 As (4 at 3.20 and 2 at 3.44 Å), 8 Pd (4 at 3.26 and 4 at 3.33 Å) and 2 Ga at 3.44 Å [CaAs₆ trigonal prism; 1 more As at 4.00 Å]", "Pd1 and Pd2": "4 As at 2.55 Å and 4 Pd at 2.98 Å [PdAs₄ tetrahedron]", "Pd3": "3 As (1 at 2.45 and 2 at 2.54 Å) and 2 Ga at 2.54 Å [PdAs₃, flat, with angles of 112 and 124°]", "Ga": "4 Pd at 2.54 Å and 4 As at 2.98 Å", "As1": "4 Pd at 2.54 Å, 4 Ga at 2.98 Å and 4 Ca at 3.44 Å", "As2": "5 Pd (1 at 2.45 and 4 at 2.55 Å) and 4 Ca at 3.20 Å"}, "lowest_mixture_of_other_formulas": [{"formula": "Ca3Pd4As4", "space_group": "Pmmm", "share_of_atoms": 0.733, "formation_energy_eV_per_atom": -0.964, "structure_is_by_analogy": true}, {"formula": "Pd2Ga", "space_group": "Pnma", "share_of_atoms": 0.2, "formation_energy_eV_per_atom": -0.645, "structure_is_from": "the Materials Project"}, {"formula": "GaAs", "space_group": "F-43m", "share_of_atoms": 0.067, "formation_energy_eV_per_atom": -0.454, "structure_is_from": "the Materials Project"}], "energy_above_that_mixture_meV_per_atom": 69}, "notes_on_the_results": {"notes": ["Through its 6 As, Ca shares faces with 2 Ca, edges with 2 Ca, 9 Pd and 2 Ga, and corners with 8 Ca (Ca–As–Ca 129 to 138°), 10 Pd and 4 Ga. Through their 4 As, Pd1 and Pd2 each share edges with 4 Ca and 4 Pd, and corners with 8 Ca and 8 Pd (Pd–As–Pd 112 to 124°). Through its 3 As, Pd3 shares edges with 5 Ca and 2 Ga, and corners with 2 Ca, 10 Pd (Pd–As–Pd 108 to 124°) and 4 Ga. Through its 4 As, Ga shares edges with 4 Ca, 4 Pd and 4 Ga, and corners with 8 Ca, 8 Pd and 4 Ga (Ga–As–Ga 180°).", "The formation energy is relative to fcc Ca, fcc Pd (ferromagnetic in r²SCAN, unlike the real metal; the moments lower that metal by about 10 meV per Pd atom), α-Ga and black As (not its usual form).", "No lower state came from starting with parallel or opposed spins."]}, "run_times": {"relaxation_and_ground_state": ["The learned potential PET-MAD, first guess at the structure, which DFT may not use (10 atoms): 12 s on 4 vCPUs (AMD EPYC).", "r²SCAN single point, 9 runs (10 atoms): from 12 s (216 k-points, light settings) to 28 s (486 k-points) on 4 vCPUs (AMD EPYC), summing to 2.8 min.", "r²SCAN single point, 3 runs (20 atoms, spin-polarised, light settings): from 18 s (98 k-points) to 35 s (128 k-points) on 16 vCPUs (AMD EPYC), summing to 71 s.", "r²SCAN relaxation (10 atoms, 196 k-points, 5 steps): 31 s on 4 vCPUs (AMD EPYC).", "r²SCAN single point with band energies (10 atoms, 256 k-points, bands at 126 k-points): 17 s on 16 vCPUs (AMD EPYC).", "Together these used 38 vCPU-minutes."]}}